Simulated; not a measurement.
{"formula": "Zr3TaSe8", "space_group": "R-3m", "property": "plasma frequency and Fermi velocity", "method": {"name": "r²SCAN+rVV10", "program": "The DFT code and BoltzTraP2 26.3.1", "known_error": "In our tests on 28 metals, its plasma frequencies missed the measured ones by 13% in the median and were mostly too high, most of all in the magnets Fe and FeSn, at 1.7 and 2.6 times the measured."}, "notes": ["BoltzTraP2 interpolated the bands from 198 irreducible k-points. The sums over the Fermi surface are at 300 K, without spin–orbit coupling. The plasma frequency is Drude's, unscreened. All electrons are taken to have one mean free path λ, which isn't calculated. Correlations that make electrons heavier are left out."], "values": {"plasma_frequency_eV": 2.47, "rms_fermi_velocity_1e5_m_per_s": 4.09, "resistivity_times_mean_free_path_1e-16_ohm_m2": 35.0, "lowest_plasma_frequency_eV": 1.34, "highest_plasma_frequency_eV": 2.87, "resistivity_times_mean_free_path_along_best_axis_1e-16_ohm_m2": 26.6, "resistivity_times_mean_free_path_along_worst_axis_1e-16_ohm_m2": 95.5}, "structure": {"cell": {"a": 7.414, "c": 19.007}, "sites": [["Zr", "9d", 0.5, 0, 0.5], ["Ta", "3b", 0, 0, 0.5], ["Se", "6c", 0, 0, 0.2513], ["Se", "18h", 0.1611, 0.8389, 0.5834]], "relaxed_in": "r²SCAN+rVV10", "starting_structure": "a calculated one from the Alexandria database"}, "ground_state": {"method": "r²SCAN+rVV10", "program": "dft", "energy_above_hull_meV_per_atom": 37, "magnetic_order": "none"}, "notes_on_the_results": {"notes": ["The plasma frequency is 2.87 eV in the ab plane and 1.34 along c, with a root mean square of 2.47. On their own k-mesh, these sums have 0.35 states per eV and atom at the Fermi level.", "The resistivity times λ is 26.6 × 10⁻¹⁶ Ω m² in the ab plane and 95.5 along c, with a harmonic mean of 35.0."]}, "run_times": {"this_property": ["r²SCAN+rVV10 single point with band energies, 5 runs (12 atoms, 162 k-points): from 10 s (bands at 40 k-points) to 36 s (bands at 320 k-points) on 16 vCPUs (Intel Xeon), summing to 1.7 min.", "BoltzTraP2, band interpolation and Boltzmann transport, 3 runs (12 atoms, 3 bands): from 3 s (40 irreducible k-points) to 5 s (85 irreducible k-points) on 4 vCPUs (Intel Xeon), summing to 11 s.", "Together these used 28 vCPU-minutes."]}}